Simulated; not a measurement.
{"formula": "C9H7ClF3NO4S", "space_group": "P-1", "property": "refractive index and optical absorption", "method": {"name": "r²SCAN+rVV10 by independent particles, moved to HSE06's gap, without excitons, local fields, phonons or spin–orbit coupling", "program": "dft", "known_error": "In our tests on three crystals of molecules or rare-gas atoms the refractive index was 6 to 9% too high, partly because their relaxed cells are denser than the measured ones."}, "notes": ["Local fields, which are strong in a molecule or a molecular ion, would lower the index most along its bonds, and can halve the birefringence, though they hardly changed a carbonate's.", "The onsets rest on HSE06's gap, which is too narrow in such crystals, and leave out excitons, which lower a real edge and so take back much of that error, or reverse it. In our two tests, that gap lay 0.3 and 0.4 eV above the measured edge of absorption.", "Coordinates of k are in the reciprocal axes of the conventional cell.", "The remaining notes are on the crystal's structure and ground state.", "In a crystal of molecules, the gap in r²SCAN+rVV10 was typically 35 to 45% narrower than by G₀W₀ in our tests."], "values": {"refractive_index_at_long_wavelengths": 1.71, "electronic_permittivity": 2.93, "refractive_index_at_589_nm": 1.76, "refractive_index_at_589_nm_by_polarisation": {"at 51° from a": 1.51, "at 40° from b": 1.82, "at 36° from c": 1.91}, "birefringence_at_long_wavelengths": 0.356, "birefringence_at_589_nm": 0.4, "abbe_number": 21, "onset_of_direct_absorption_at_1_per_μm_eV": 3.88, "onset_above_band_gap_eV": 0.0, "onset_of_direct_absorption_at_10_per_μm_eV": 3.91, "direct_absorption_at_589_nm_per_μm": 0, "efficiency_of_an_ideal_solar_cell_0.5_μm_thick_by_direct_absorption_percent": 0.1}, "structure": {"cell": {"a": 5.028, "b": 9.724, "c": 11.625, "alpha": 83.69, "beta": 86.84, "gamma": 84.62}, "sites": [["C", "2i", 0.0044, 0.3647, 0.3335], ["C", "2i", 0.023, 0.461, 0.2264], ["C", "2i", 0.029, 0.8152, 0.4631], ["C", "2i", 0.1458, 0.2884, 0.5262], ["C", "2i", 0.1649, 0.3775, 0.4255], ["C", "2i", 0.1766, 0.7392, 0.6553], ["C", "2i", 0.1895, 0.8287, 0.5534], ["C", "2i", 0.2692, 0.9729, 0.8654], ["C", "2i", 0.2541, 0.6344, 0.12], ["H", "2i", 0.0459, 0.8839, 0.3839], ["H", "2i", 0.0911, 0.716, 0.1249], ["H", "2i", 0.3015, 0.458, 0.4172], ["H", "2i", 0.2414, 0.5839, 0.0416], ["H", "2i", 0.3288, 0.9077, 0.543], ["H", "2i", 0.3215, 0.6602, 0.8113], ["H", "2i", 0.4472, 0.6747, 0.1235], ["O", "2i", 0.1375, 0.5263, 0.8506], ["O", "2i", 0.2338, 0.5343, 0.2208], ["O", "2i", 0.3024, 0.2003, 0.1351], ["O", "2i", 0.408, 0.0484, 0.3186], ["N", "2i", 0.3423, 0.7428, 0.748], ["S", "2i", 0.5128, 0.8632, 0.7815], ["Cl", "2i", 0.3376, 0.3091, 0.6418], ["F", "2i", 0.0622, 0.0229, 0.8018], ["F", "2i", 0.1811, 0.8969, 0.9595], ["F", "2i", 0.3878, 0.0787, 0.8968]], "relaxed_in": "r²SCAN+rVV10", "starting_structure": "a measured one from the Crystallography Open Database"}, "ground_state": {"method": "r²SCAN+rVV10", "program": "dft", "energy_above_hull_meV_per_atom": 292, "magnetic_order": "none"}, "notes_on_the_results": {"notes": ["Every transition is moved up by 0.77 eV, which makes the least direct gap 3.88 eV, as in HSE06. That is also its band gap.", "The transition across r²SCAN+rVV10's least direct gap, at the zone-boundary point k = (0.5, 0.5, 0.5), is weak: its Kane energy 2|p|²/m is 0.94 eV, as a mean over polarisations. The first transition at that point whose mean Kane energy is 1 eV or more lies 1.12 eV higher. But absorption is strong just above that gap, so the transition across the least direct gap doesn't describe the edge.", "Some polarisation reaches 1 per μm at 3.88 eV, and each has done so by 4.47 eV. But they don't all reach it at once until 5.23 eV.", "Up to 11 eV, the mean ε₂, smoothed by 0.1 eV, has 6 peaks, of which the lowest in energy and the most prominent are 1.5 at 4.3 eV, 5.3 at 5.3 eV, 1.8 at 6.1 eV and 2.6 at 10.7 eV.", "The remaining notes are on the crystal's structure and ground state.", "Its volume ends 9% smaller than in the measured structure from which it began. The calculation leaves out thermal and zero-point expansion."]}, "run_times": {"this_property": ["HSE06 single point with band energies (52 atoms, 12 k-points, bands at 4 k-points): 29 s on 32 vCPUs (Intel Xeon).", "r²SCAN+rVV10 single point with independent-particle optics (52 atoms, 36 k-points, 18-point k-mesh for the optics, 238 bands, k·p interpolation between the k-points): 41 s on 16 vCPUs (Intel Xeon).", "r²SCAN+rVV10 single point with independent-particle optics (52 atoms, 36 k-points, 1 k-point for the optics, 75 empty bands): 40 s on 16 vCPUs (Intel Xeon).", "Together these used 37 vCPU-minutes."]}}